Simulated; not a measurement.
{"formula": "KLaCr2O8", "space_group": "P2_1/c", "property": "spin–orbit splittings at the band edges", "method": {"name": "r²SCAN with spin–orbit coupling", "program": "dft", "known_error": "In our tests on 11 semiconductors with no atom heavier than tellurium, r²SCAN's split-off energies were typically 5% under the measured ones (in Carrier and Wei, arXiv:cond-mat/0403409), while its gaps are usually too narrow, and its spin splittings have had only one test against measurement (Sakano et al., arXiv:1205.3005)."}, "notes": ["The bands, and so the gap, were made self-consistent with spin–orbit coupling, with no atom moved.", "The crystal has an inversion, which with time reversal keeps every level twofold, so no band's spins are split.", "Coordinates of k are in the reciprocal axes of the conventional cell.", "The remaining notes are on the crystal's structure and ground state.", "In a chromate or an alkali metal's vanadate, the gap in r²SCAN can be too wide, as four were by 15 to 23% in our tests."], "structure": {"cell": {"a": 8.698, "b": 7.49, "c": 11.053, "beta": 92.63}, "sites": [["K", "4e", 0.0679, 0.1522, 0.3374], ["La", "4e", 0.4398, 0.6637, 0.655], ["Cr", "4e", 0.2152, 0.6648, 0.4107], ["Cr", "4e", 0.306, 0.1636, 0.6063], ["O", "4e", 0.0833, 0.5248, 0.3707], ["O", "4e", 0.1241, 0.1324, 0.6054], ["O", "4e", 0.1889, 0.7455, 0.0435], ["O", "4e", 0.235, 0.6817, 0.8051], ["O", "4e", 0.3526, 0.1594, 0.1908], ["O", "4e", 0.3592, 0.1874, 0.4674], ["O", "4e", 0.3828, 0.5617, 0.4374], ["O", "4e", 0.4038, 0.5012, 0.1769]], "relaxed_in": "r²SCAN", "starting_structure": "a measured one from the Crystallography Open Database"}, "values": {"r²SCAN_gap_without_the_coupling_eV": 2.92, "r²SCAN_gap_with_the_coupling_eV": 2.92, "valence_top_at": "Γ", "conduction_bottom_at": "zone-boundary point k = (0.5, 0, 0)", "valence_spin_splitting_meV": 0, "valence_spin_splitting_coefficient_α_eV_Å": 0, "conduction_spin_splitting_meV": 0, "conduction_spin_splitting_coefficient_α_eV_Å": 0}, "ground_state": {"method": "r²SCAN", "program": "dft", "energy_above_hull_meV_per_atom": 0, "magnetic_order": "none"}, "notes_on_the_results": {"notes": ["Without the coupling, neither edge is a threefold level that lies clear of the other bands, so no split-off energy is given."]}, "run_times": {"this_property": ["r²SCAN+SOC single point with band energies (48 atoms, 18 k-points, with a search for the band edges over many further k-points): 60 s on 16 vCPUs (AMD EPYC)."]}}